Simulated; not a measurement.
{"property": "segregation of a dopant, solute or vacancy to a planar fault", "host": "Cu", "host_structure": "fcc", "fault": "intrinsic stacking fault on (1 1 1)", "guest": "Mn on a site of Cu", "series": ["Guests on sites of Cu at the intrinsic stacking fault on (1 1 1) in fcc Cu"], "definition": "A segregation energy is that of the cell with the guest at a site, less that with it at the reference, 11.4 Å from the fault's middle. A negative one means that the fault binds the guest.", "method": "r²SCAN, with plane waves and PAW, in a fixed periodic cell of 132 sites, in which the faults lie 23 Å apart and the guest 8.8 Å from its images. The learned potential PET-MAD, which knows no charge, relaxed 15 starts, with the guest or its neighbours pushed off each site. r²SCAN relaxed every atom, from each ideal site, keeping each start's symmetry. The plane waves faded out smoothly about a cutoff of 480 eV, with Gaussian smearing of 0.2 eV, and energies are taken to zero width. It was relaxed on 4×4×1 k-points, and its energy is on 7×7×2. The DFT code's search for lower electronic states ran on each final structure, on the coarser mesh, and included magnetic ones. PBEsol and RPBE repeated the main sites as single points on r²SCAN's structures, at 360 and 360 eV. The structures were scaled by 0.997 for PBEsol and 1.027 for RPBE, which brings the pure host to that functional's own volume. There is no spin–orbit coupling, and no vibration or temperature. Neighbours are listed out to 3.08 Å, or to 1.22 times the nearest one's distance if that is more.", "known_errors": "No segregation energy has been checked directly. The changes that they imply in an intrinsic fault's energy missed their check against four measured alloys of Cu and Ag, with 5 to 10% of solute: all fell, as measured, but the median error was 75% (8 mJ/m²), and the three of Cu fell too far. Wider or longer cells, or denser k-meshes, moved the energies of ten substitutional solutes in nonmagnetic elemental metals by 0.005 eV (5%) on average, and at most by 0.02. Larger cells weren't tried in compounds. A search with three times the starts and no symmetry changed one of 13 cases drawn at random, none of them an interstitial, by over 0.01 eV. That was Ni in TiN, by 0.06, which can leave its site in several directions. A metal's expansion is an estimate, corrected by the finer mesh's stress and a guessed stiffness, and can differ by 0.05 Å from its relaxed structure's.", "segregation_energy_on_the_site_nearest_the_fault's_middle_eV": {"r2SCAN": -0.014, "PBEsol": 0.003, "RPBE": -0.003}, "agreement": "A method is within 0.01 of zero, so the sign is unsure. They span 0.017, or 255% of their mean size.", "sites": [{"height_ang": -1.04, "segregation_energy_eV": {"r2SCAN": -0.014, "PBEsol": 0.003, "RPBE": -0.003}, "r2SCAN": {"without_the_guest": {"stacking": "hexagonal", "neighbours_ang": "9 Cu at 2.529, 3 Cu at 2.535", "bader_charge_e": 0.0}, "neighbours_ang": "6 Cu at 2.556, 6 Cu at 2.567", "move_off_the_site_ang": 0.0, "bader_charge_e": 0.7, "moment_muB": 3.88, "segregation_on_the_coarser_mesh_eV": -0.01}}, {"height_ang": -3.1, "segregation_energy_eV": {"r2SCAN": -0.011, "PBEsol": -0.01, "RPBE": -0.006}, "r2SCAN": {"without_the_guest": {"stacking": "cubic", "neighbours_ang": "12 Cu at 2.528", "bader_charge_e": 0.0}, "neighbours_ang": "6 Cu at 2.555, 6 Cu at 2.563", "move_off_the_site_ang": 0.0, "bader_charge_e": 0.7, "moment_muB": 3.86, "segregation_on_the_coarser_mesh_eV": -0.01}}, {"height_ang": -5.17, "segregation_energy_eV": {"r2SCAN": -0.003}, "r2SCAN": {"without_the_guest": {"stacking": "cubic", "neighbours_ang": "12 Cu at 2.528", "bader_charge_e": 0.0}, "neighbours_ang": "6 Cu at 2.554, 6 Cu at 2.562", "move_off_the_site_ang": 0.0, "bader_charge_e": 0.7, "moment_muB": 3.85, "segregation_on_the_coarser_mesh_eV": 0.001}}, {"height_ang": -9.3, "segregation_energy_eV": {"r2SCAN": -0.001}, "r2SCAN": {"without_the_guest": {"stacking": "cubic", "neighbours_ang": "12 Cu at 2.528", "bader_charge_e": 0.0}, "neighbours_ang": "6 Cu at 2.554, 6 Cu at 2.563", "move_off_the_site_ang": 0.0, "bader_charge_e": 0.7, "moment_muB": 3.86, "segregation_on_the_coarser_mesh_eV": -0.001}}, {"height_ang": 11.36, "role": "the reference", "stands_at_eV": 0.0, "r2SCAN": {"without_the_guest": {"stacking": "cubic", "neighbours_ang": "12 Cu at 2.528", "bader_charge_e": 0.0}, "neighbours_ang": "6 Cu at 2.554, 6 Cu at 2.563", "move_off_the_site_ang": 0.0, "bader_charge_e": 0.7, "moment_muB": 3.86}}], "change_in_the_fault's_energy_for_each_percent_of_those_sites_mJ_per_m2": {"about": "It's an estimate for dilute guests spread at random, with no segregation. One part sums the energies on the 6 atomic planes of Cu nearest the fault, and is uncertain by about 0.9, from the reference alone. The other is from the fault's own stress, as each per cent changes the lattice by +0.102%, taken as alike along all axes.", "r2SCAN": -1.2, "its_parts": {"from_the_sites": -1.6, "from_the_lattice": 0.3}}, "relaxation_volume_at_the_reference_from_the_cell's_pressure_r2SCAN_ang3": 3.5, "clean_fault_r2SCAN": {"energy_mJ_per_m2": 50.4, "expansion_along_the_normal_ang": 0.01, "volume_for_each_site_ang3": 11.43}, "perfect_crystal_r2SCAN": {"space_group": "Fm-3m (225)", "unstrained_cell_to_which_the_indices_refer": {"a_ang": 3.576, "b_ang": 3.576, "c_ang": 3.576, "alpha": 90.0, "beta": 90.0, "gamma": 90.0}, "bulk_modulus_at_fixed_shape_and_sites_GPa": 162}, "structures_r2SCAN": {"about": "The atoms are those nearest the guest, in Å from it, with z along the fault's normal.", "cell_ang": [[7.585, -4.379, 0.0], [0.0, 8.759, 0.0], [0.0, 0.0, 22.719]], "at_a_height_of_-1.04_ang": ["Mn 0.000 0.000 0.000", "Cu 1.284 2.210 -0.004", "Cu 2.556 0.007 -0.004", "Cu -1.272 -2.217 -0.004", "Cu 1.272 -2.217 -0.004", "Cu -2.556 0.007 -0.004", "Cu -1.284 2.210 -0.004", "Cu 1.281 0.739 2.098", "Cu 0.000 -1.479 2.098", "Cu -1.281 0.739 2.098", "Cu 1.279 0.738 -2.101", "Cu 0.000 -1.477 -2.101", "Cu -1.279 0.738 -2.101", "Cu -2.519 -1.454 -2.071", "Cu 2.519 -1.454 -2.071", "Cu 0.000 2.908 -2.071", "Cu -2.519 -1.454 2.071", "Cu 2.519 -1.454 2.071", "Cu 0.000 2.909 2.071", "Cu 0.000 0.000 4.149", "Cu -3.788 -2.187 -0.004", "Cu 0.000 4.374 -0.004", "Cu 3.788 -2.187 -0.004", "Cu 1.263 -3.659 2.077", "Cu -2.537 2.924 2.077", "Cu 1.262 -3.660 -2.079", "Cu -2.538 2.923 -2.079", "Cu -1.264 -0.730 -4.150", "Cu 0.000 1.460 -4.150", "Cu 1.264 -0.730 -4.150"], "at_the_reference": ["Mn 0.000 0.000 0.000", "Cu 1.277 2.212 0.000", "Cu 2.554 0.000 0.000", "Cu -1.277 -2.212 0.000", "Cu 1.277 -2.212 0.000", "Cu -2.554 0.000 0.000", "Cu -1.277 2.212 0.000", "Cu 1.279 0.739 -2.094", "Cu -1.279 -0.739 2.094", "Cu 1.279 -0.739 2.094", "Cu 0.000 -1.477 -2.094", "Cu 0.000 1.477 2.094", "Cu -1.279 0.739 -2.094", "Cu 2.521 1.456 2.067", "Cu -2.521 -1.456 -2.067", "Cu 0.000 -2.911 2.067", "Cu 2.521 -1.456 -2.067", "Cu -2.521 1.456 2.067", "Cu 0.000 2.911 -2.067", "Cu 3.793 2.190 0.000", "Cu 0.000 4.379 0.000", "Cu 3.793 -2.190 0.000", "Cu 2.537 -2.923 2.071", "Cu 1.263 -3.658 -2.071", "Cu -1.263 3.658 2.071", "Cu -2.537 2.923 -2.071", "Cu 1.264 0.730 4.143", "Cu -1.264 -0.730 -4.143", "Cu 0.000 -1.460 4.143", "Cu 1.264 -0.730 -4.143"]}, "run_times": ["r²SCAN relaxation of the perfect crystal, in the DFT code (1 atoms): 12 s on 8 vCPUs (AMD EPYC).", "r²SCAN relaxation of a fault, with single points of it and of the perfect crystal, in the DFT code (11 atoms): 221 s on 16 vCPUs (AMD EPYC).", "a search of a guest's sites and forms on the learned potential PET-MAD (132 atoms): 76 s on 16 vCPUs (AMD EPYC).", "r²SCAN runs of the wide cell without a guest, in the DFT code, 2 runs (132 atoms): 45 to 160 s each on 16 vCPUs (AMD EPYC).", "r²SCAN relaxation and single point of a guest at one site, in the DFT code, 5 runs (132 atoms): 374 to 627 s each on 16 vCPUs (AMD EPYC).", "PBEsol search for the perfect crystal's volume, in the DFT code (1 atoms): 4 s on 8 vCPUs (AMD EPYC).", "PBEsol single points on r²SCAN's structures, in the DFT code, 3 runs (132 atoms): 254 to 534 s each on 16 vCPUs (AMD EPYC).", "RPBE search for the perfect crystal's volume, in the DFT code (1 atoms): 6 s on 8 vCPUs (AMD EPYC).", "RPBE single points on r²SCAN's structures, in the DFT code, 3 runs (132 atoms): 228 to 459 s each on 16 vCPUs (AMD EPYC)."]}